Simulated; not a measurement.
{"formula": "C20H40Cl2CoN8O6", "space_group": "P-1", "property": "magnetic ground state among collinear orders", "method": {"name": "r²SCAN+rVV10", "program": "dft", "known_error": "On insulators without a U in our tests, it told rightly whether a magnet has a net moment or is an antiferromagnet in 124 of 135, missed measured ordered moments by 0.4 μB on average, and gave an order to 9 of 22 that really have none. Its competing phases and elements may have used one too. Put on one zero, their energies agreed within 0.13 meV per atom in nine of ten, but about one magnetic run in fifty ended in another state."}, "notes": ["The moments are spins alone, and a site's is that within a sphere whose radius is about 0.4 of its atom's shortest bond.", "Without a U, the gap in r²SCAN+rVV10 of a compound with moments on an open d shell can be several times too narrow."], "caution": "Some of these results are doubtful; see the notes after them.", "values": {"magnetic_order": "ferromagnetic", "kind_of_order_is_decided_in_this_method": false, "net_moment_μB_per_formula_unit": 3.0, "magnetisation_T": 0.05, "site_moments_μB": {"Co": 2.6}}, "structure": {"cell": {"a": 7.763, "b": 9.813, "c": 10.168, "alpha": 115.2, "beta": 90.61, "gamma": 95.24}, "sites": [["N", "2i", 0.0724, 0.033, 0.2123], ["N", "2i", 0.1773, 0.9941, 0.394], ["N", "2i", 0.2362, 0.9199, 0.9133], ["N", "2i", 0.4273, 0.7667, 0.7919], ["H", "2i", 0.0172, 0.4516, 0.7614], ["H", "2i", 0.0442, 0.2693, 0.3366], ["H", "2i", 0.085, 0.3233, 0.1281], ["H", "2i", 0.1391, 0.2552, 0.9678], ["H", "2i", 0.1427, 0.8146, 0.1797], ["H", "2i", 0.1819, 0.5525, 0.2303], ["H", "2i", 0.1774, 0.2185, 0.5644], ["H", "2i", 0.2128, 0.6872, 0.879], ["H", "2i", 0.197, 0.8004, 0.4241], ["H", "2i", 0.2251, 0.9714, 0.5843], ["H", "2i", 0.3161, 0.5454, 0.0433], ["H", "2i", 0.3203, 0.5573, 0.524], ["H", "2i", 0.3575, 0.1175, 0.8968], ["H", "2i", 0.3571, 0.352, 0.2682], ["H", "2i", 0.4035, 0.0763, 0.2535], ["H", "2i", 0.4655, 0.6312, 0.1592], ["H", "2i", 0.4507, 0.5428, 0.7442], ["H", "2i", 0.4815, 0.8786, 0.3422], ["H", "2i", 0.5128, 0.6606, 0.5124], ["H", "2i", 0.4981, 0.8431, 0.4963], ["Co", "1a", 0, 0, 0], ["C", "2i", 0.0847, 0.1669, 0.3364], ["C", "2i", 0.1294, 0.9313, 0.2507], ["C", "2i", 0.1505, 0.1446, 0.4502], ["C", "2i", 0.2572, 0.917, 0.4704], ["C", "2i", 0.2807, 0.7804, 0.8647], ["C", "2i", 0.3601, 0.999, 0.8697], ["C", "2i", 0.4525, 0.9217, 0.4572], ["C", "2i", 0.4612, 0.5729, 0.5451], ["C", "2i", 0.4791, 0.905, 0.7942], ["C", "2i", 0.503, 0.6269, 0.7074], ["O", "2i", 0.0819, 0.5057, 0.2605], ["O", "2i", 0.0995, 0.2263, 0.0441], ["O", "2i", 0.34, 0.622, 0.1436], ["Cl", "2i", 0.243, 0.3645, 0.8322]], "relaxed_in": "r²SCAN+rVV10", "starting_structure": "a measured one from the Crystallography Open Database"}, "ground_state": {"method": "r²SCAN+rVV10", "program": "dft", "energy_above_hull_meV_per_atom": 134}, "notes_on_the_results": {"notes": ["Its volume ends 5% smaller than in the measured structure from which it began. The calculation leaves out thermal and zero-point expansion.", "The magnetic order is undecided, since the lowest states are too close to rank with confidence. One of them has opposed spins and no net moment, and the values are for another. The spins lie 7.8 Å or more apart and hardly couple, so they would be paramagnetic at all but the lowest temperatures.", "This is the lowest state found from nine collinear starts. With the full k-points, and relaxed only where that promised a gain, the best other state, in which the share of Co–Co pairs that are opposed is none at 7.76 Å, none at 9.81 Å and all at 10.17 Å, lies within 0.1 meV per Co of it.", "Other spin states of Co were relaxed from the one that is given, of a net 3 μB per Co, with any net moment held. They kept its symmetry, so another distortion could lower them. The state of 1 μB lies 162 meV per Co lower. So the state of 3 μB, to which every other result here belongs, isn't the lowest."]}}